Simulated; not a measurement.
{"formula": "KH2C10O8S4", "space_group": "P-1", "property": "relaxed structure and formation energy", "method": {"name": "r²SCAN", "program": "dft", "known_error": "On compounds other than oxides and halides in our tests, it missed measured formation enthalpies by 0.06 eV per atom and volumes by 1.6% on average. Its competing phases and elements may have used any of our builds. Put on one zero, their energies agreed within 0.13 meV per atom in nine of ten, but about one magnetic run in fifty ended in another state."}, "notes": ["A learned potential took the relaxation's first steps, and DFT finished it. No distortion of lower symmetry was looked for, except any that an order of spins or orbitals brings, so the crystal may be unstable against one.", "The hull is built from a list of measured and predicted phases of these elements, in the same method. Most of those were relaxed by a learned potential and then loosely by DFT, which in a few left the potential's cell as it was.", "The states at the Fermi level are averaged over about 0.1 eV.", "A label such as C1 counts that element's sites, in the structure's order.", "The formation energy is relative to bcc K, H₂ molecules, graphite, O₂ molecules and orthorhombic S₈.", "Our list of phases has no other structure of this formula, so none was compared."], "structure": {"cell": {"a": 5.259, "b": 5.864, "c": 11.328, "alpha": 88.75, "beta": 85.54, "gamma": 84.88}, "sites": [["K", "1a", 0, 0, 0], ["H", "2i", 0.2449, 0.448, 0.8619], ["C", "2i", 0.0918, 0.5084, 0.4527], ["C", "2i", 0.3327, 0.2232, 0.7294], ["C", "2i", 0.3843, 0.4358, 0.2648], ["C", "2i", 0.4573, 0.6298, 0.3112], ["C", "2i", 0.4835, 0.3078, 0.1541], ["O", "2i", 0.1895, 0.2835, 0.8235], ["O", "2i", 0.3062, 0.0571, 0.6693], ["O", "2i", 0.3136, 0.6302, 0.9022], ["O", "2i", 0.3602, 0.1502, 0.1274], ["S", "2i", 0.1348, 0.3104, 0.3408], ["S", "2i", 0.2899, 0.7284, 0.4403]], "relaxed_in": "r²SCAN", "before_relaxation": {"source": "a calculated one from the Materials Cloud three-dimensional crystals database, as copied in the data set Massive Atomic Diversity", "space_group": "P-1", "cell": {"a": 5.311, "b": 5.733, "c": 11.372, "alpha": 88.32, "beta": 85.28, "gamma": 85.49}, "sites": [["K", "1a", 0, 0, 0], ["H", "2i", 0.2505, 0.4612, 0.8613], ["C", "2i", 0.0929, 0.5073, 0.4532], ["C", "2i", 0.329, 0.2233, 0.7273], ["C", "2i", 0.3828, 0.4308, 0.2675], ["C", "2i", 0.46, 0.628, 0.3135], ["C", "2i", 0.4767, 0.3018, 0.158], ["O", "2i", 0.1882, 0.2841, 0.8212], ["O", "2i", 0.3026, 0.0534, 0.6661], ["O", "2i", 0.3197, 0.6356, 0.9002], ["O", "2i", 0.3511, 0.1413, 0.1312], ["S", "2i", 0.1313, 0.3042, 0.3426], ["S", "2i", 0.2958, 0.7298, 0.4414]]}}, "values": {"formation_energy_eV_per_atom": -0.61, "energy_above_hull_meV_per_atom": 212, "cohesive_energy_eV_per_atom": 5.26, "band_gap_eV": 0.0, "states_at_fermi_level_per_eV_per_atom": 0.1, "unenhanced_sommerfeld_coefficient_mJ_per_K2_per_mol_of_atoms": 0.24, "density_g_per_cm3": 2.0, "volume_Å3_per_atom": 13.87, "magnetic_order": "none", "dimensions_of_bonding": 3, "is_polar": false, "nearest_neighbours_Å": {"H–O": 1.14, "C–O": 1.22, "C–C": 1.36, "C–S": 1.72, "K–O": 2.69}, "neighbours": {"K": "6 O (2 at 2.69, 2 at 2.76 and 2 at 2.80 Å) [KO₆ octahedron, angles 85 to 95°]", "H": "2 O at 1.14 and 1.26 Å (178° apart)", "C1": "1 C at 1.39 Å and 2 S at 1.73 Å", "C2 and C5": "2 O at 1.22 to 1.29 Å (125 to 126° apart) and 1 C at 1.50 to 1.51 Å", "C3 and C4": "2 C at 1.36 to 1.51 Å (131° apart) and 1 S at 1.72 to 1.73 Å", "O1 and O3": "1 H at 1.14 to 1.26 Å, 1 C at 1.28 to 1.29 Å and 1 K at 2.76 to 2.80 Å", "O2": "1 C at 1.22 Å", "O4": "1 C at 1.23 Å and 1 K at 2.69 Å", "S1 and S2": "2 C at 1.72 to 1.73 Å (95° apart)"}, "lowest_mixture_of_other_formulas": [{"formula": "CO2", "space_group": "Pa-3", "share_of_atoms": 0.27, "formation_energy_eV_per_atom": -1.365, "structure_is_from": "the Materials Project"}, {"formula": "C", "share_of_atoms": 0.27}, {"formula": "KHCO3", "space_group": "P-1", "share_of_atoms": 0.24, "formation_energy_eV_per_atom": -1.629, "structure_is_from": "the Materials Project"}, {"formula": "S", "share_of_atoms": 0.16}, {"formula": "H2O", "space_group": "Cmc2_1", "share_of_atoms": 0.06, "formation_energy_eV_per_atom": -1.045, "structure_is_from": "the Materials Project"}], "energy_above_that_mixture_meV_per_atom": 212}, "measured": ["Measured at an unlisted temperature: a = 5.109 Å, b = 6.077 Å, c = 11.099 Å, α = 89.66°, β = 86.03° and γ = 86.06° (Inorganic Chemistry, 2010; COD 4316171). The relaxed volume is 1.1% larger. In the measured cell, the relaxed fractional coordinates put every atom but H within 0.19 Å of its measured place, and every H within 0.24 Å. A measured place of H is often rough, above all where it was found with X-rays, which hardly see H and put it too near the atom that it is bonded to.", "Measured: volume 13.72 Å³/atom (293 K, diffraction)."], "notes_on_the_results": {"notes": ["No moments survive from a start with parallel spins.", "Its Fermi level lies about 0.3 eV above a gap of about 1.5 eV, with 1 electron between them for every 25 atoms, and about 0.3 eV below a gap of about 1.1 eV, with 1 hole between them for every 25 atoms."]}, "run_times": {"relaxation_and_ground_state": ["The learned potential PET-MAD, first guess at the structure, which DFT may not use (25 atoms): 14 s on 4 vCPUs (Intel Xeon).", "r²SCAN single point, 5 runs (25 atoms): from 7 s (60 k-points, light settings) to 53 s (252 k-points, spin-polarised) on 16 vCPUs (AMD EPYC), summing to 1.7 min.", "r²SCAN relaxation (25 atoms, 120 k-points, 10 steps): 36 s on 16 vCPUs (AMD EPYC).", "r²SCAN single point with band energies (25 atoms, 144 k-points, bands at 324 k-points): 23 s on 16 vCPUs (AMD EPYC).", "Together these used 44 vCPU-minutes."]}}